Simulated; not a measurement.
{"formula": "Ag3SbS3", "space_group": "P2_1/c", "property": "Seebeck coefficient against doping and temperature", "of": {"carriers": "electrons"}, "method": {"name": "Boltzmann equation at a constant relaxation time, on HSE06's bands with spin–orbit coupling, as our own script fitted them to its levels and r²SCAN's", "program": "The DFT code and BoltzTraP2 26.3.1", "known_error": "In our only tests with gaps over 1 eV in r²SCAN, on three oxides and TiCoSb, whose gaps reach 2.2 eV, it fell short of all 14 measured coefficients, typically by a third. Our checks add no k-points between the lines that a note describes, so a value can occasionally be off by several times what they show, above all where many bands cross near an edge, as in a supercell."}, "notes": ["Each mass is that of one parabolic band with as many electrons and the same conductivity or Seebeck coefficient.", "The values without an axis are for grains of all orientations side by side. In so low a symmetry the axes are the conductivity's principal ones, which are found anew at each doping and temperature.", "While one sign of carrier conducts, the coefficient depends on how the relaxation time changes with energy, and not on its length. The second set of values has scattering in proportion to the density of states, which in doped crystals missed measurements by more, nearly always falling short, and sometimes had the wrong sign.", "The highest power factor is sought among the dopings of 10¹⁷ to 10²¹ per cm³ that give the coefficient the carriers' own sign, and leave the Fermi level within 0.5 eV of the gap.", "Doping only moves the Fermi level in the static crystal's bands, which is crude at 10²¹ per cm³. Phonon drag and polarons are left out, and whether the crystal can be so doped or so heated isn't calculated.", "The remaining notes are on the crystal's structure and ground state.", "r²SCAN puts Cu's and Ag's filled d levels too high, so such a compound's gap is typically 0.6 to 1.1 eV too narrow, and can close."], "values": {"net_doping_per_cm3": [1e+18, 1e+19, 1e+20, 1e+21], "seebeck_coefficient_microvolt_per_K": {"300 K": [-559, -364, -189, -67], "600 K": [-672, -475, -282, -112], "900 K": [-724, -525, -329, -142]}, "seebeck_coefficient_with_scattering_by_density_of_states_microvolt_per_K": {"300 K": [-452, -258, -98, -25], "600 K": [-579, -382, -195, -60], "900 K": [-649, -451, -258, -93]}, "seebeck_coefficient_by_axis_microvolt_per_K": {"best conducting": {"300 K": [-540, -345, -175, -74], "600 K": [-688, -490, -295, -114], "900 K": [-730, -532, -334, -140]}, "second": {"300 K": [-551, -357, -198, -67], "600 K": [-667, -470, -279, -121], "900 K": [-728, -530, -335, -154]}, "third": {"300 K": [-598, -399, -195, -57], "600 K": [-659, -461, -267, -97], "900 K": [-707, -509, -313, -128]}}, "conductivity_over_relaxation_time_1e18_per_ohm_m_s": {"300 K": [0.045, 0.44, 4.1, 30], "600 K": [0.034, 0.34, 3.2, 26], "900 K": [0.027, 0.27, 2.6, 22]}, "conductivity_over_relaxation_time_by_axis_1e18_per_ohm_m_s": {"best conducting": {"300 K": [0.052, 0.51, 4.4, 38], "600 K": [0.037, 0.37, 3.7, 32], "900 K": [0.032, 0.32, 3.1, 27]}, "second": {"300 K": [0.047, 0.46, 4.3, 29], "600 K": [0.035, 0.35, 3.3, 26], "900 K": [0.028, 0.28, 2.8, 24]}, "third": {"300 K": [0.035, 0.36, 3.6, 22], "600 K": [0.029, 0.28, 2.7, 19], "900 K": [0.021, 0.21, 2.1, 16]}}, "fermi_level_above_the_conduction_band_bottom_eV": {"300 K": [-0.09, -0.03, 0.04, 0.17], "600 K": [-0.26, -0.14, -0.02, 0.15], "900 K": [-0.46, -0.28, -0.1, 0.12]}, "conductivity_mass_in_electron_masses": {"300 K": [0.63, 0.63, 0.69, 0.95], "600 K": [0.84, 0.84, 0.87, 1.1], "900 K": [1.0, 1.0, 1.1, 1.3]}, "seebeck_mass_in_electron_masses": {"300 K": [1.7, 1.7, 1.9, 2.3], "600 K": [2.0, 2.0, 2.0, 2.1], "900 K": [2.0, 2.0, 2.0, 1.9]}, "highest_power_factor_over_relaxation_time_1e10_W_per_m_K2_s": {"300 K": 16, "600 K": 37, "900 K": 48}, "doping_at_that_power_factor_per_cm3": {"300 K": 3e+20, "600 K": 5e+20, "900 K": 6e+20}, "seebeck_coefficient_at_that_power_factor_microvolt_per_K": {"300 K": -125, "600 K": -160, "900 K": -178}, "gap_of_these_bands_eV": 2.28}, "structure": {"cell": {"a": 6.91, "b": 16.024, "c": 6.275, "beta": 116.4}, "sites": [["Ag", "4e", 0.0161, 0.2428, 0.3038], ["Ag", "4e", 0.0959, 0.5999, 0.5344], ["Ag", "4e", 0.424, 0.1888, 0.202], ["Sb", "4e", 0.3018, 0.0527, 0.6727], ["S", "4e", 0.0367, 0.6359, 0.9487], ["S", "4e", 0.2752, 0.0556, 0.2651], ["S", "4e", 0.4517, 0.6689, 0.6355]], "relaxed_in": "r²SCAN", "starting_structure": "a measured one from the Crystallography Open Database"}, "ground_state": {"method": "r²SCAN", "program": "dft", "energy_above_hull_meV_per_atom": 0, "magnetic_order": "none"}, "notes_on_the_results": {"notes": ["The bands are r²SCAN's, corrected by a fit to HSE06's own levels at 35 k-points. Near the edges the fit misses a point that is left out of it by about 5 meV, on average.", "The bands have a gap of 2.28 eV, against a gap of 1.72 eV in r²SCAN with spin–orbit coupling.", "The sums count the calculated bands' states within 1.2 eV of the band edges, with BoltzTraP2's limit on the Fermi function's argument (fd._FD_XMAX) set to 60. For the second set, our script finds the mean squared velocity at each energy in bins of 0.005 meV, on up to eight randomly shifted k-meshes.", "BoltzTraP2 interpolated the bands from 1,458 k-points that symmetry leaves distinct, and misses further points near the edges by about 2 meV. The crystal's lattice planes lie up to 16.0 Å apart, so each k-point near a band edge was put on a line of 16 across the zone, at right angles to those planes. As a check, the sums were repeated with lines of half as many, and with a Fourier series that is smoother from one line to the next, each time with other random shifts. That changes the given tables of Seebeck coefficients and conductivities by 2% or less, with a coefficient's size taken as at least 86 μV/K and at most 500."]}, "run_times": {"this_property": ["r²SCAN+SOC single point with band energies, 15 runs (28 atoms, 16 k-points): from 25 s (bands at 4 k-points) to 2.7 min (bands at 36 k-points) on 16 vCPUs (Intel Xeon), summing to 30 min.", "Gaussian-process model of a hybrid's correction to the bands, 3 runs: 3 s each on 4 vCPUs (AMD EPYC), summing to 9 s.", "HSE06+SOC single point with band energies, 5 runs (28 atoms, 9 k-points, bands at 6 k-points, light settings): 14 to 27 min each on 8 vCPUs (Intel Xeon), summing to 92 min.", "r²SCAN+SOC single point with band energies, 24 runs (28 atoms, 16 k-points): from 85 s to 6.4 min (both of those: bands at 43 k-points) on 16 vCPUs (Intel Xeon), summing to 60 min.", "BoltzTraP2, band interpolation and Boltzmann transport, 3 runs (28 atoms, 22 bands): from 28 s (749 irreducible k-points) to 92 s (1,458 irreducible k-points) on 4 vCPUs (AMD EPYC), summing to 3.3 min.", "Together these used 37 vCPU-hours."]}}